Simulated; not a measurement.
{"formula": "BaMn2AmO5", "space_group": "P4/mmm", "property": "magnetic ground state among collinear orders", "method": {"name": "r²SCAN+U (U = 1.7 eV on Mn)", "program": "dft", "known_error": "On oxides and halides with a U in our tests, it told rightly whether a magnet has a net moment or is an antiferromagnet in 158 of 184, missed measured ordered moments by 0.3 μB on average, and gave an order to 10 of 11 that really have none."}, "notes": ["The moments are spins alone, and a site's is that within a sphere whose radius is about 0.4 of its atom's shortest bond.", "A label such as O2 counts that element's sites, in the structure's order.", "The values with spin–orbit coupling rest on a further run, with no atom moved and the spins started along c. All the others leave it out.", "The polarisation is averaged over about 0.1 eV.", "Moments that are too large can reverse the polarisation's sign, as they do in iron.", "Nearly all the compounds of Am from which the hull is built are copies of like elements' compounds, so a missing competing phase is likelier than usual.", "A partly filled 5f shell has several states in r²SCAN, and a calculation can end in one that is up to 0.1 eV per atom above the lowest, with another gap and another ranking of the magnetic orders. In our tests against measurement, r²SCAN bound trivalent americium too weakly, by about 0.8 eV for each Am atom, and tetravalent by 0.4. So it can make americium divalent where it really isn't.", "The moments on americium are the spins alone, without the orbital moment. In trivalent americium, the usual kind, the orbital moment cancels the spin, so americium may really have no moment.", "The fillings of the 5f orbitals in these states weren't compared, so some of the difference between them may not be a coupling of the spins."], "caution": "Some of these results are doubtful; see the notes after them.", "values": {"magnetic_order": "ferrimagnetic", "kind_of_order_is_decided_in_this_method": false, "net_moment_μB_per_formula_unit": 5.93, "magnetisation_T": 0.57, "site_moments_μB": {"Mn": [3.7, -3.7], "Am": 5.51, "O2": -0.02}, "spin_polarisation_at_fermi_level_percent": 42, "with_spin_orbit": {"sizes_of_spin_moments_μB": {"Mn": 3.71, "Am": 5.29}, "net_spin_moment_μB_per_formula_unit": 5.71}, "without_it_on_the_same_k_points": {"sizes_of_spin_moments_μB": {"Mn": 3.69, "Am": 5.52}, "net_spin_moment_μB_per_formula_unit": 5.97}, "list_of_orders": [{"order": "spins opposed in all of the Am–Mn pairs at 3.37 Å, none of the Mn–Mn pairs at 3.98 Å and all at 4.08 Å", "energy_meV_per_magnetic_atom": -76}, {"order": "the ground state's order (spins opposed in half of the Am–Mn pairs at 3.37 Å, none of the Mn–Mn pairs at 3.98 Å and all at 4.08 Å)", "energy_meV_per_magnetic_atom": -74}, {"order": "spins opposed in half of the Am–Mn pairs at 3.37 Å, none of the Mn–Mn pairs at 3.98 Å and none at 4.08 Å", "energy_meV_per_magnetic_atom": -49}, {"order": "Am opposed to Mn (spins opposed in all of the Am–Mn pairs at 3.37 Å, none of the Mn–Mn pairs at 3.98 Å and none at 4.08 Å)", "energy_meV_per_magnetic_atom": -47}, {"order": "parallel spins", "energy_meV_per_magnetic_atom": 0}, {"order": "spins opposed in half of the Am–Mn pairs at 3.37 Å, all of the Mn–Mn pairs at 3.98 Å and all at 4.08 Å", "energy_meV_per_magnetic_atom": 74}]}, "structure": {"cell": {"a": 3.974, "c": 7.663}, "sites": [["Ba", "1a", 0, 0, 0], ["Mn", "2h", 0.5, 0.5, 0.2641], ["Am", "1b", 0, 0, 0.5], ["O", "1c", 0.5, 0.5, 0], ["O", "4i", 0, 0.5, 0.308]], "relaxed_in": "r²SCAN+U (U = 1.7 eV on Mn)", "starting_structure": "a guess, made by putting other elements into another crystal's structure, with its cell estimated from like compounds, by learned potentials and a fit to DFT's volumes"}, "ground_state": {"method": "r²SCAN+U", "program": "dft", "energy_above_hull_meV_per_atom": 0}, "notes_on_the_results": {"notes": ["By their coarse meshes of k-points, the list's energies can be several meV off.", "The magnetic order is undecided, since the lowest states are too close to rank with confidence. One of them has opposed spins and no net moment, and the values are for another. Spins are opposed in half of the Am–Mn pairs at 3.34 Å and in all of the Mn–Mn pairs at 3.62 Å. The pairs that O bridges at over 140° are Mn–O–Mn at 3.97 Å (161°), all parallel; and Mn–O–Mn at 4.05 Å (180°), all opposed.", "This is the lowest state found from 14 collinear starts. The list's distances and energies, per Mn or Am atom, are from rougher runs with fewer k-points, on the structure relaxed from parallel spins. With the two compared states relaxed and with the full k-points, this state lies 82 meV per Mn or Am atom below parallel spins. The order that is lowest in the list ends 1.8 meV per Mn or Am atom above this one. The list leaves out further states, from −28 up.", "In its magnetic order, a distortion shifts atoms by up to 0.01 Å, which is averaged out in the structure that is given.", "The electrons with a U may settle in several states, and this is the lowest that a search found in this cell.", "r²SCAN puts the filled 5f levels of americium too high and the empty ones too low, which can close a gap, and then makes its magnetic order and spin polarisation unreliable.", "The crystal comes out as a metal with its U, which suits insulators: a U favours moments, and an order of charges or orbitals that would open a gap can be missed.", "Spin–orbit coupling takes the ground state's density of states at the Fermi level from 0.14 to 0.29 per eV per atom."]}}